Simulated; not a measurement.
{"formula": "Fr2MnBr4", "space_group": "P2_1/m", "property": "band gap", "method": {"name": "HSE06, without phonons or spin–orbit coupling, but for the values that name the coupling", "program": "dft"}, "notes": ["Whether the gap is direct is judged in the zone of the magnetic cell, which is twice as large as the crystal's primitive cell and folds its bands.", "Excitations within a partly filled d shell can absorb light far below this gap.", "That is with the moments along c, and is only an estimate, since a magnet's band edges may be other states in the two methods.", "The remaining notes are on the crystal's structure and ground state.", "Nearly all the compounds of Fr from which the hull is built are copies of like elements' compounds, so a missing competing phase is likelier than usual.", "r²SCAN+U+rVV10 can choose the wrong magnetic order, or give one to a crystal that really has none."], "caution": "The crystal's structure or ground state is in some doubt; see the notes after the results.", "values": {"band_gap_eV": 4.66, "gap_type": "direct", "least_direct_gap_eV": 4.66, "band_gap_with_spin_orbit_eV": 4.59, "sizes_of_the_largest_moments_within_atomic_spheres_μB": {"Mn": 4.4}}, "structure": {"cell": {"a": 7.316, "b": 7.673, "c": 10.52, "beta": 110.83}, "sites": [["Fr", "2e", 0.1531, 0.25, 0.3955], ["Fr", "2e", 0.3051, 0.25, 0.9725], ["Mn", "2e", 0.6688, 0.25, 0.7669], ["Br", "2e", 0.8368, 0.25, 0.0247], ["Br", "2e", 0.9082, 0.25, 0.648], ["Br", "4f", 0.4492, 0.509, 0.7058]], "relaxed_in": "r²SCAN+U+rVV10 (U = 1.7 eV on Mn)", "starting_structure": "a guess, made by putting other elements into another crystal's structure, with its cell estimated from like compounds, by learned potentials and a fit to DFT's volumes"}, "ground_state": {"method": "r²SCAN+U+rVV10", "program": "dft", "energy_above_hull_meV_per_atom": 29, "band_gap_eV": 4.05, "band_gap_with_spin_orbit_eV": 3.98, "magnetic_order": "antiferromagnetic", "kind_of_order_is_decided_in_this_method": false}, "notes_on_the_results": {"notes": ["The gap with spin–orbit coupling is HSE06's, less the 0.07 eV that the coupling takes from the gap in r²SCAN+U+rVV10 on this structure.", "The remaining notes are on the crystal's structure and ground state.", "Another structure of this formula, one built by analogy in space group I4/mmm, lies 13 meV per atom below the crystal.", "The magnetic order is undecided, since the lowest states are too close to rank with confidence.", "The gap depends on the order: in r²SCAN+U+rVV10 and on the same k-points, another state, with a net moment of 5.0 μB per formula unit, has a gap that is 0.36 eV narrower."], "on_the_method": {"known_error": "We have no test on such salts of divalent manganese, and in our tests on ten ionic halides without moments, to which it gave 4 to 6 eV, HSE06 was 1.1 to 2.6 eV narrower than the measured band gap."}}, "run_times": {"this_property": ["HSE06 single point (28 atoms, 9 k-points, spin-polarised): 81 s on 32 vCPUs (Intel Xeon)."]}}